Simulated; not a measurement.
{"formula": "SbSeI", "space_group": "Pnma", "property": "the electronic and static permittivities, Born charges and optical vibrations at Γ", "method": {"name": "the dielectric response, starting from the crystal as relaxed in r²SCAN+D4", "program": "our DFT code", "run_in": "r²SCAN+D4", "as_run": ["Our DFT code calculated the response to a field by perturbation theory in r²SCAN, and the vibrations at Γ from displacements in r²SCAN+D4, for the relaxed crystal."], "by_quantity": ["birefringence: r²SCAN, of the electrons alone, at long wavelengths; in size", "electronic permittivity: r²SCAN", "refractive index: r²SCAN, of the electrons alone, at long wavelengths"], "in_general": "Perturbation theory gives the electronic permittivity and, except in most magnets, the Born charges. Where it can't take the ground state's functional, another stands in. Harmonic vibrations give the ions' part. Against measurements, r²SCAN's electronic permittivity was typically 5% off (HSE06's 2%), at worst 31% high or 66% low, and the top frequency 3%. Across 120 crystals, r²SCAN's static permittivity was typically 4% off below 20, and 21% above. Our DFT code gives the electrons' response and force constants. A repeat uses VASP. Our own scripts take slopes where runs give only forces or Berry phases, impose symmetry and sum rules, find the modes, and apply Gonze and Lee's formulas."}, "notes": ["Our DFT code calculated the response to a field by perturbation theory in r²SCAN, and the vibrations at Γ from displacements in r²SCAN+D4, for the relaxed crystal."], "values": {"electronic_permittivity": "9.49 (in r²SCAN)", "static_permittivity": 73.3, "refractive_index": "3.08 (in r²SCAN)", "birefringence": "0.941 (in r²SCAN)", "lowest_optical_vibration_at_Γ_in_cm⁻¹": 22, "highest_vibration_at_Γ_without_the_longitudinal_shift_in_cm⁻¹": 221, "highest_vibration_at_Γ_with_the_longitudinal_shift_in_cm⁻¹": 224}, "structure": {"cell": {"a": 8.915, "b": 4.149, "c": 10.544}, "sites": [["Sb", "4c", 0.112, 0.25, 0.1298], ["Se", "4c", 0.3366, 0.25, 0.4554], ["I", "4c", 0.0166, 0.25, 0.6748]], "relaxed_in": "r²SCAN+D4", "starting_structure": "a measured one from the Crystallography Open Database"}, "notes_on_the_results": {"notes": ["Electronic permittivity ε∞, with the ions held: 6.80 along a, 12.59 along b and 9.07 along c, with a mean of 9.49. Well below the gap and above the vibrations, the mean gives a refractive index of 3.080, and the birefringence is 0.941.", "Born charges in e, as means over directions: Sb +4.04 (principal values +1.73, +3.65 and +6.72), Se −1.82 (principal values −3.43, −1.55 and −0.47), I −2.22 (principal values −3.29, −2.66 and −0.70).", "Static permittivity, with the ions free and the cell held: 8.91 along a, 193 along b and 17.6 along c, with a mean of 73.3. Of the 63.8 that the ions add to the mean, 58.6 comes from the vibration at 36 cm⁻¹ (kinetic energy 55% Sb and 45% I). The lowest vibration that adds 0.1 or more is at 30 cm⁻¹ (46% I, 32% Sb and 22% Se), and adds 0.17. The polar vibrations' mean frequency, weighted by what each adds and taken over inverse squares, is 37 cm⁻¹.", "Optical vibrations at Γ, without the longitudinal shift, run from 22 to 221 cm⁻¹, and number 33. The lowest one's kinetic energy is 68% Sb, 19% Se and 13% I, and the highest one's 60% Se and 40% Sb. With the field that a long polar wave brings, the highest frequency in any direction is 224 cm⁻¹."]}, "run_times": {"this_calculation": ["Our DFT code, r²SCAN+D4 finite-difference Γ-point phonons with their ground state (12 atoms, 40 k-points): 47 s on 16 vCPUs (AMD EPYC).", "Our DFT code, r²SCAN DFPT permittivity and Born charges with their ground state (12 atoms, 40 k-points, further k-points of its own for the field's response): 65 s on 16 vCPUs (AMD EPYC).", "Together these used 30 vCPU-minutes."]}}